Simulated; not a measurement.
{"formula": "NbNi6Al", "space_group": "P-6m2", "property": "relaxed structure and formation energy", "method": {"name": "r²SCAN", "program": "dft", "known_error": "On alloys and other crystals with few anions or none in our tests, it missed measured formation enthalpies by 0.05 eV per atom and volumes by 1.5% on average. Its competing phases and elements may have used any of our builds. Put on one zero, their energies agreed within 0.13 meV per atom in nine of ten, but about one magnetic run in fifty ended in another state."}, "notes": ["A learned potential took the relaxation's first steps, and DFT finished it. No distortion of lower symmetry was looked for, except any that an order of spins or orbitals brings, so the crystal may be unstable against one.", "The hull is built from a list of measured and predicted phases of these elements, in the same method. Most of those were relaxed by a learned potential and then loosely by DFT, which in a few left the potential's cell as it was.", "In our tests the cohesive energies of 22 transition metals missed by 0.4 eV per atom on average, and a compound carries its elements' errors in proportion.", "The states at the Fermi level are averaged over about 0.1 eV.", "A label such as Ni1 counts that element's sites, in the structure's order.", "The formation energy is relative to bcc Nb, ferromagnetic fcc Ni and fcc Al."], "values": {"formation_energy_eV_per_atom": -0.321, "energy_above_hull_meV_per_atom": 52, "cohesive_energy_eV_per_atom": 5.06, "band_gap_eV": 0.0, "states_at_fermi_level_per_eV_per_atom": 0.31, "unenhanced_sommerfeld_coefficient_mJ_per_K2_per_mol_of_atoms": 0.72, "density_g_per_cm3": 8.52, "volume_Å3_per_atom": 11.5, "magnetic_order": "none", "dimensions_of_bonding": 3, "is_polar": false, "nearest_neighbours_Å": {"Ni–Ni": 2.44, "Nb–Ni": 2.54, "Ni–Al": 2.54}, "neighbours": {"Nb": "12 Ni (6 at 2.54 and 6 at 2.56 Å) [anticuboctahedron]", "Ni1": "8 Ni (2 at 2.48, 4 at 2.51 and 2 at 2.59 Å), 2 Nb at 2.54 Å and 2 Al at 2.55 Å [anticuboctahedron]", "Ni2": "8 Ni (2 at 2.44, 4 at 2.51 and 2 at 2.63 Å), 2 Al at 2.54 Å and 2 Nb at 2.56 Å [anticuboctahedron]", "Al": "12 Ni (6 at 2.54 and 6 at 2.55 Å) [anticuboctahedron]"}, "shortest_distances_of_other_pairs_Å": {"Nb–Al": 3.58}, "lowest_mixture_of_other_formulas": [{"formula": "NbNi9Al2", "space_group": "P4/mmm", "share_of_atoms": 0.75, "formation_energy_eV_per_atom": -0.393, "structure_is_from": "the Materials Project"}, {"formula": "NbNi3", "space_group": "Pmmn", "share_of_atoms": 0.25, "formation_energy_eV_per_atom": -0.281, "structure_is_from": "the Materials Project"}], "energy_above_that_mixture_meV_per_atom": 44}, "structure": {"cell": {"a": 5.07, "c": 4.133}, "sites": [["Nb", "1a", 0, 0, 0], ["Ni", "3j", 0.5036, 0.4964, 0], ["Ni", "3k", 0.8273, 0.1727, 0.5], ["Al", "1d", "1/3", "2/3", 0.5]], "relaxed_in": "r²SCAN", "before_relaxation": {"source": "a calculated one from the Alexandria database", "space_group": "P-6m2", "cell": {"a": 5.135, "c": 4.176}, "sites": [["Nb", "1a", 0, 0, 0], ["Ni", "3j", 0.5028, 0.4972, 0], ["Ni", "3k", 0.8276, 0.1724, 0.5], ["Al", "1d", "1/3", "2/3", 0.5]]}}, "notes_on_the_results": {"notes": ["The crystal lies 52 meV per atom above another structure of this formula, one from Alexandria in space group P4/mmm. That structure has a formation energy of −0.372 eV per atom and 11.5 Å³ per atom, and is listed with 8 atoms in its primitive cell. On its own mesh of k-points, that structure's gap is zero in r²SCAN.", "No lower state came from starting with parallel spins."]}, "run_times": {"relaxation_and_ground_state": ["The learned potential PET-OMat, first guess at the structure, which DFT may not use (8 atoms): 14 s on 4 vCPUs (AMD EPYC).", "r²SCAN single point, 5 runs (8 atoms): from 9 s (441 k-points, light settings) to 20 s (1,200 k-points) on 4 vCPUs, summing to 69 s.", "r²SCAN relaxation (8 atoms, 576 k-points, 8 steps): 27 s on 4 vCPUs (Intel Xeon).", "r²SCAN single point with band energies (8 atoms, 640 k-points, bands at 209 k-points): 25 s on 4 vCPUs (AMD EPYC).", "Together these used 9.0 vCPU-minutes."]}}